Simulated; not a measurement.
{"formula": "Bi2Sn3Te2S4", "space_group": "R-3m", "property": "electronic permittivity and Born charges", "method": {"name": "HSE06 perturbation theory, with the ions held, on the structure from r²SCAN+rVV10", "program": "dft", "known_error": "In our tests of HSE06 on 19 crystals without moments, the electronic permittivity was typically 2% from the measured one, and at worst 35% too low."}, "notes": ["The remaining notes are on the crystal's structure and ground state.", "Without spin–orbit coupling, the gap in r²SCAN+rVV10 of a compound of Pb, Bi or Po can be far wider than the real one, as it is in PbTe and Bi₂Te₃."], "caution": "Some of these results are doubtful; see the notes after them.", "structure": {"cell": {"a": 4.175, "c": 60.435}, "sites": [["Bi", "6c", 0, 0, 0.4437], ["Sn", "3a", 0, 0, 0], ["Sn", "6c", 0, 0, 0.2792], ["Te", "6c", 0, 0, 0.193], ["S", "6c", 0, 0, 0.0806], ["S", "6c", 0, 0, 0.3603]], "relaxed_in": "r²SCAN+rVV10", "starting_structure": "a calculated one, made by putting other elements into a structure from the Materials Project or the Crystallography Open Database and relaxing it with the learned potential PET-OMat"}, "values": {"electronic_permittivity": null, "refractive_index": null, "principal_refractive_indices": null, "birefringence": null, "reflectance_below_the_gap": null, "electronic_polarisability_Å3_per_formula_unit": null, "electronic_permittivity_tensor": null, "born_charges_e": null}, "ground_state": {"method": "r²SCAN+rVV10", "program": "dft", "energy_above_hull_meV_per_atom": 55, "magnetic_order": "none"}, "notes_on_the_results": {"notes": ["The numbers that follow are only as calculated, and are too unsure to count as results. The response to a field didn't converge with the k-points of our usual mesh, and no finer one was run.", "Electronic permittivity ε∞, with the ions held: 20.70 in the plane of a and b and 16.14 along c, with a mean of 19.18. Well below the gap and above the vibrations, the mean gives a refractive index of 4.380, and the birefringence is 0.532, with the lower index for a field along c.", "Born charges in e, as means over directions: Bi +5.28 (principal values +3.29, +6.27 and +6.27), Sn1 +4.69 (principal values +3.23, +5.42 and +5.42), Sn2 +4.79 (principal values +3.40, +5.49 and +5.49), Te −2.52 (principal values −3.28, −3.28 and −1.00), S1 −5.15 (principal values −5.77, −5.77 and −3.90), S2 −4.74 (principal values −5.41, −5.41 and −3.41).", "Where the gap without exact exchange is narrow or closed, as it is here, HSE06's electronic permittivity can be far off.", "Spin–orbit coupling closes the gap in r²SCAN+rVV10, so these values, which leave it out, may be far off.", "The structure's stability wasn't tested in HSE06. In r²SCAN+rVV10 a vibration at Γ is imaginary, at 46i cm⁻¹."]}, "run_times": {"this_property": ["HSE06 single point (11 atoms, 49 k-points): 21 s on 16 vCPUs (Intel Xeon).", "HSE06 DFPT permittivity and Born charges with their ground state (11 atoms, 49 k-points): 25 min on 32 vCPUs (Intel Xeon).", "Together these used 13 vCPU-hours."]}}